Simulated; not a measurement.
{"formula": "BaLaO2I", "space_group": "P2_1/m", "property": "band gap", "method": {"name": "HSE06, without phonons or spin–orbit coupling, but for the values that name the coupling", "program": "dft", "known_error": "In our tests on crystals other than halides to which it gave 4 to 6 eV, HSE06 missed 14 measured band gaps by 0.4 eV on average, nearly always too narrow, and 28 edges of absorption by as much, either way."}, "notes": ["HSE06's band edges were sought on its k-mesh, at points where the ground state's bands lie at or near their edges, and where its own levels pointed to a narrower gap. So a place that symmetry doesn't fix is usually taken from those bands, and is only rough.", "The change that spin–orbit coupling makes to the gap is from HSE06 made self-consistent with it.", "Coordinates of k are in the reciprocal axes of the conventional cell."], "values": {"band_gap_eV": 4.85, "gap_type": "indirect", "valence_top_at": "near k = (0.01, 0.33, 0.47)", "conduction_bottom_at": "Γ", "least_direct_gap_eV": 5.04, "least_direct_gap_at": "Γ", "band_gap_with_spin_orbit_eV": 4.84, "least_direct_gap_with_spin_orbit_eV": 4.87}, "structure": {"cell": {"a": 7.596, "b": 4.4, "c": 8.581, "beta": 106.55}, "sites": [["Ba", "2e", 0.1713, 0.25, 0.4231], ["La", "2e", 0.1427, 0.25, 0.9078], ["O", "2e", 0.9801, 0.25, 0.1028], ["O", "2e", 0.9992, 0.25, 0.644], ["I", "2e", 0.5486, 0.25, 0.2387]], "relaxed_in": "r²SCAN+rVV10", "starting_structure": "a calculated one from the Alexandria database"}, "ground_state": {"method": "r²SCAN+rVV10", "program": "dft", "energy_above_hull_meV_per_atom": 39, "band_gap_eV": 4.03, "band_gap_with_spin_orbit_eV": 4.02, "magnetic_order": "none"}, "run_times": {"this_property": ["HSE06 single point with band energies, 2 runs (10 atoms): 6 s (18 k-points, bands at 1 k-point) and 16 s (30 k-points, bands at 10 k-points) on 16 vCPUs (Intel Xeon).", "HSE06+SOC single point with band energies (10 atoms, 18 k-points, bands at 1 k-point): 70 s on 16 vCPUs (Intel Xeon).", "Together these used 25 vCPU-minutes."]}}